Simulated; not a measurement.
{"formula": "CsAgBr2", "space_group": "Cmcm", "property": "surface energy and band edges", "of": {"face": "(0 1 0)", "termination": "Br, with Cs at 0.33 Å beneath it as cut"}, "method": {"name": "r²SCAN+rVV10 on a slab, with HSE06 for the band edges that are marked so", "program": "dft", "known_error": "In our tests on ten faces, ionisation energies were on average 0.4 eV off in HSE06 and 0.8 in r²SCAN, and up to 1.1 and 1.7 too low (MgO), and seven faces' affinities 0.3 and 0.4 eV off on average, and up to 0.9 and 1.2; the surface energy is untested."}, "notes": ["The cut breaks 15.1 Cs–Br (3.78 Å) bonds per nm², for the two new faces together.", "The slab is bare and stoichiometric. A learned potential (PET-OMat) chose its cut and starting positions, from which r²SCAN+rVV10 relaxed it, with its middle held. A reconstruction may have been missed.", "The remaining notes are on the crystal's structure and ground state.", "r²SCAN+rVV10 puts Cu's and Ag's filled d levels too high, so such a compound's gap is typically 1 to 2 eV too narrow, and can close."], "structure": {"cell": {"a": 4.55, "b": 19.897, "c": 5.836}, "sites": [["Cs", "4c", 0, 0.0842, 0.25], ["Ag", "4c", 0, 0.2999, 0.25], ["Br", "4c", 0, 0.4324, 0.25], ["Br", "4c", 0, 0.7239, 0.25]], "relaxed_in": "r²SCAN+rVV10", "starting_structure": "a measured one from the Crystallography Open Database", "slab": {"atoms": 24, "thickness_A": 29.8, "surface_cell": {"a": 4.55, "b": 5.84, "gamma": 90.0}}}, "values": {"surface_energy_J_per_m2": 0.19, "ionisation_energy_eV": 4.9, "electron_affinity_eV": 2.38, "ionisation_energy_hse06_eV": 5.47, "electron_affinity_hse06_eV": 2.15, "gap_at_face_eV": 2.52, "tensile_surface_stress_averaged_over_directions_N_per_m": 0.2, "outer_atoms_move_out_from_slab_middle_A": {"Br": 0.03}}, "ground_state": {"method": "r²SCAN+rVV10", "program": "dft", "energy_above_hull_meV_per_atom": 0, "magnetic_order": "none"}, "run_times": {"this_property": ["The learned potential PET-OMat, first guess at the structure, which DFT may not use (8 atoms): 8 s on 4 vCPUs (AMD EPYC).", "The learned potential PET-OMat, screening and relaxations of candidate slabs, 3 runs (at most 128 atoms): from 22 s (1 face) to 3.7 min (15 faces) on 16 vCPUs (Intel Xeon), summing to 4.7 min.", "r²SCAN+rVV10 relaxation in a fixed cell, 8 runs (cell with vacuum): from 10 s (16 atoms, 12 k-points, 4 steps) to 49 s (32 atoms, 8 k-points, 8 steps) on 16 vCPUs (AMD EPYC), summing to 3.8 min.", "r²SCAN+rVV10 single point, 5 runs: from 8 s (8 atoms, 60 k-points) to 22 s (16 atoms, 20 k-points, cell with vacuum) on 4 vCPUs (AMD EPYC), summing to 59 s.", "r²SCAN+rVV10 single point, 10 runs (cell with vacuum): from 10 s (24 atoms, 9 k-points) to 25 s (32 atoms, 10 k-points) on 16 vCPUs (AMD EPYC), summing to 2.7 min.", "r²SCAN+rVV10 single point with band energies, 4 runs (cell with vacuum): from 29 s (24 atoms, 20 k-points, bands at 28 k-points) to 48 s (32 atoms, 10 k-points, bands at 18 k-points) on 16 vCPUs (AMD EPYC), summing to 2.7 min.", "r²SCAN+rVV10 single point with band energies (8 atoms, 36 k-points, bands at 1 k-point): 8 s on 4 vCPUs (AMD EPYC).", "HSE06 single point with band energies (8 atoms, 36 k-points, bands at 1 k-point): 13 s on 16 vCPUs (AMD EPYC).", "HSE06 single point, 4 runs (9 k-points, cell with vacuum): from 17 s (16 atoms) to 67 s (24 atoms) on 16 vCPUs (AMD EPYC), summing to 3.1 min.", "Together these used 4.7 vCPU-hours.", "These runs were for 4 cuts of its faces together."]}}